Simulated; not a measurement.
{"formula": "BiSc2NpO8", "space_group": "Cmmm", "property": "band gap", "method": {"name": "HSE06, without phonons or spin–orbit coupling", "program": "dft", "known_error": "We have no test on such magnets, and in our tests on four magnetic dioxides of actinides HSE06 missed the measured gap by 0.3 eV on average."}, "notes": ["Whether the gap is direct is judged in the zone of the magnetic cell, which is twice as large as the crystal's primitive cell and folds its bands.", "Spin–orbit coupling, which is left out, splits a partly filled f shell, and may change this gap markedly.", "The remaining notes are on the crystal's structure and ground state.", "A partly filled 5f shell has several states in r²SCAN, and a calculation can end in one that is up to 0.1 eV per atom above the lowest, with another gap and another ranking of the magnetic orders.", "The ground state's moments on neptunium are the spins alone, without the orbital moments that spin–orbit coupling brings. The real moments on neptunium, and their order, may be quite different, or they may vanish.", "r²SCAN puts the filled 5f levels of neptunium too high and the empty ones too low, so the real gap may be much wider than r²SCAN's, as it was by 1.5 to 2 eV in our tests of three dioxides.", "r²SCAN can choose the wrong magnetic order, or give one to a crystal that really has none."], "structure": {"cell": {"a": 6.953, "b": 6.78, "c": 6.783}, "sites": [["Bi", "2a", 0, 0, 0], ["Sc", "4l", 0, 0.5, 0.2494], ["Np", "2d", 0, 0, 0.5], ["O", "4i", 0, 0.3182, 0], ["O", "4j", 0, 0.3002, 0.5], ["O", "8o", 0.1972, 0, 0.2672]], "relaxed_in": "r²SCAN", "starting_structure": "a calculated one from the Alexandria database"}, "values": {"band_gap_eV": 1.12, "gap_type": "direct", "least_direct_gap_eV": 1.12, "band_gap_with_spin_orbit_eV": null}, "ground_state": {"method": "r²SCAN", "program": "dft", "energy_above_hull_meV_per_atom": 77, "band_gap_eV": 0.35, "band_gap_with_spin_orbit_eV": 0.36, "magnetic_order": "antiferromagnetic"}, "notes_on_the_results": {"notes": ["HSE06 with spin–orbit coupling isn't set up here for magnets. The change that the coupling makes in r²SCAN would leave a gap of 1.12 eV, but what it does to this partly filled shell there needn't hold in HSE06."]}, "run_times": {"this_property": ["HSE06 single point with band energies, 2 runs (24 atoms, 30 k-points, bands at 12 k-points, spin-polarised): 12 to 15 min each on 16 vCPUs (Intel Xeon).", "PBEsol+U single point, 4 runs (24 atoms, 12 k-points, spin-polarised): 19 to 26 s each on 4 vCPUs (Intel Xeon), summing to 89 s.", "PBEsol+U search for the lowest filling of the orbitals (24 atoms, 12 k-points, spin-polarised, light settings): 65 s on 4 vCPUs (Intel Xeon).", "Together these used 7.2 vCPU-hours."]}}